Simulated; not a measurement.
{"material": "amorphous Ga₁₅As₅Te₆₉.₆Se₁₀.₄", "family": "chalcogenide glasses", "design": {"Ge": 0, "As": 5, "Sb": 0, "Si": 0, "Ga": 15, "chalcogens": {"Te": 87, "Se": 13}}, "nominal_atomic_percent": {"Ga": 15, "As": 5, "Te": 69.6, "Se": 10.4}, "method": "A learned potential (a NEP fitted to r²SCAN-D3) cooled 16 melts of about 400 atoms from 1400 K at 0.5 K/ps in LAMMPS. The melts were cooled under 0.1 GPa, which was then released. The densities and neighbours are the potential's, at 300 K, over the 16 that stayed amorphous. The mean coordination counts an atom's neighbours, which lie within 1.18 times the sum of the covalent radii. The neighbours are counted in the same way. The rest are means over small cells, which the potential quenched faster. r²SCAN-D3 in the DFT code relaxed the atoms without spin, in a cell whose volume the potential had set, and HSE06 was run on the result. A gap lies between a cell's highest filled and lowest empty levels at Γ. The gap without tail states leaves about four orbitals per hundred atoms out of each band. The formation energy is from the elements' crystals, with no correction. The quench is many orders of magnitude faster than any real melt's, and the glass has no hydrogen or pores, so a deposited film may be denser or lighter. This composition may crystallise or unmix when it is really melted. In tests r²SCAN-D3 lowered the potential's resting cells by 20 to 75 meV/atom, so the potential's structures are approximate.", "check_against_measurements": {"summary": "This method's density was compared with 44 bulk chalcogenide glasses. It was 5% low on average and 12% low at worst, and a change between any two was off by 4.4% (root mean square). Between like glasses of one series it did no better than keeping the volume of an atom constant. The error follows the composition, for a reason that is unchecked. Ge–As–Se glasses with at most 25% Ge and at least 60% Se were 6 to 10% too light and GeS₂ 12%, while selenides with 33 to 40% Ge were within 2%, glasses with Ga within about 3%, and tellurides 0 to 5% too light. The number density is the same quantity over the known mean mass, so it has the same errors. No deposited film was compared, and nor was any gap, formation energy or coordination number.", "properties": {"density": {"bar": "met", "least_change_taken_as_resolved": "13%"}, "number density": {"bar": "met", "least_change_taken_as_resolved": "13%"}}}, "density_g_per_cm3": {"mean": 5.391, "standard_error": 0.006}, "atoms_per_nm3": {"mean": 29.188, "standard_error": 0.031}, "mean_coordination": {"mean": 2.629, "standard_error": 0.01}, "formation_energy_ev_per_atom": {"mean": -0.077, "standard_error": 0.003}, "r2scan_gap_ev": {"mean": 0.304, "standard_error": 0.046}, "r2scan_gap_without_tail_states_ev": {"mean": 0.951, "standard_error": 0.023}, "hse06_gap_ev": {"mean": 0.448, "standard_error": 0.061}, "hse06_gap_without_tail_states_ev": {"mean": 1.275, "standard_error": 0.027}, "each_glass_density_g_per_cm3": [5.39, 5.38, 5.401, 5.401, 5.36, 5.379, 5.385, 5.447, 5.361, 5.423, 5.378, 5.398, 5.412, 5.367, 5.389, 5.385], "neighbours": {"As": {"As": {"number": 0.219, "distance_angstrom": 2.538}, "Ga": {"number": 0.022, "distance_angstrom": 2.498}, "Se": {"number": 0.353, "distance_angstrom": 2.433}, "Te": {"number": 2.466, "distance_angstrom": 2.679}}, "Ga": {"As": {"number": 0.007, "distance_angstrom": 2.498}, "Se": {"number": 1.453, "distance_angstrom": 2.434}, "Te": {"number": 2.54, "distance_angstrom": 2.648}}, "Se": {"As": {"number": 0.17, "distance_angstrom": 2.433}, "Ga": {"number": 2.095, "distance_angstrom": 2.434}, "Te": {"number": 0.099, "distance_angstrom": 2.624}}, "Te": {"As": {"number": 0.177, "distance_angstrom": 2.679}, "Ga": {"number": 0.547, "distance_angstrom": 2.648}, "Se": {"number": 0.015, "distance_angstrom": 2.624}, "Te": {"number": 1.603, "distance_angstrom": 2.893}}}, "small_cells": {"asked": 6, "relaxed": 6, "with_hse06": 6, "whose_relaxation_ended_early": 0, "with_crystalline_order": 0}, "run_times": ["a learned potential's quench at 0.5 K/ps in LAMMPS, 4 melts to a run, 4 runs (399 to 401 atoms): 3,915 to 6,081 s each on 4 vCPUs (AMD EPYC, Intel Xeon).", "a learned potential's quench of 6 small cells in LAMMPS (79 atoms): 192 s on 4 vCPUs (AMD EPYC).", "r²SCAN-D3 relaxation, 6 runs (79 to 82 atoms): 337 to 1,228 s each on 16 vCPUs (AMD EPYC, Intel Xeon).", "r²SCAN-D3 single point, 6 runs (79 to 82 atoms): 12 to 33 s each on 16 vCPUs (AMD EPYC, Intel Xeon).", "HSE06 single point, 6 runs (79 to 82 atoms): 33 to 67 s each on 16 vCPUs (AMD EPYC, Intel Xeon)."]}